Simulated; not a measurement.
{"formula": "C13H10ClNO", "space_group": "P2_1", "property": "orbital make-up of the electronic states", "method": {"name": "r²SCAN+rVV10, with Löwdin's projections of the states", "program": "our DFT code", "known_error": "In our tests on 61 crystals, our DFT code and VASP agreed within 0.05 eV on a centre and 1 point on a share nine times in ten, but another choice of orbitals often changes a share by 10 to 60% of itself, and typically moves a centre by 0.1 eV, or by 0.3 for an early metal's d and 0.7 for a metal's p."}, "notes": ["Our DFT code projects the states on free atoms' orbitals, made orthogonal by Löwdin's method, and our own script averages over energy, so counts and shares are approximate.", "A shell's centre is the mean energy of the middle 80% of its filled states, over all its element's atoms, and its marks are the means around their 10% and 90% points. Its count includes its share of the bonds, so a formally empty shell has one too.", "Energies are from the valence-band top, and states are counted down to −12 eV. A shell may have gaps between its marks, so its centre is a mean and needn't be a level. Weight in a distant band can pull a mark far out, and the centre too.", "The shares of the highest filled and the lowest empty state are means over any states that are degenerate with them. Those within 0.3 eV can differ, since a flatter band nearby can outweigh that state.", "The rest of the states lies in shells that aren't named, such as most elements' outer s, or in no orbital, as between the atoms.", "The remaining notes are on the crystal's structure and ground state.", "In a crystal of molecules, the gap in r²SCAN+rVV10 was typically 35 to 45% narrower than by G₀W₀ in our tests."], "caution": "Some of these results are doubtful; see the notes after them.", "values": {"filled_shells": {"C 2p": {"electrons_per_atom": 2.8, "centre_eV": -4.59, "lower_mark_eV": -9.3, "upper_mark_eV": -0.8}, "H 1s": {"electrons_per_atom": 0.7, "centre_eV": -5.81, "lower_mark_eV": -9.8, "upper_mark_eV": -2.8}, "O 2p": {"electrons_per_atom": 4.7, "centre_eV": -3.11, "lower_mark_eV": -7.0, "upper_mark_eV": -0.8}, "N 2p": {"electrons_per_atom": 3.8, "centre_eV": -5.49, "lower_mark_eV": -10.2, "upper_mark_eV": -0.9}, "Cl 3p": {"electrons_per_atom": 5.1, "centre_eV": -3.09, "lower_mark_eV": -6.4, "upper_mark_eV": -1.3}}, "shares_within_0.3_eV_of_the_valence_band_top_percent": {"C 2p": 83, "Cl 3p": 11, "N 2p": 2, "O 2p": 2, "H 1s": 1, "the rest": 1}, "shares_within_0.3_eV_of_the_conduction_band_bottom_percent": {"C 2p": 89, "Cl 3p": 2, "O 2p": 1, "H 1s": 1, "the rest": 6}, "shares_of_the_highest_filled_state_percent": {"C 2p": 83, "Cl 3p": 12, "N 2p": 3, "O 2p": 1, "the rest": 1}, "shares_of_the_lowest_empty_state_percent": {"C 2p": 90, "Cl 3p": 2, "O 2p": 1, "H 1s": 1, "the rest": 6}}, "structure": {"cell": {"a": 4.212, "b": 11.09, "c": 11.645, "beta": 94.93}, "sites": [["C", "2a", 0.0179, 0, 0.1077], ["C", "2a", 0.0459, 0.3795, 0.8715], ["C", "2a", 0.0856, 0.5865, 0.818], ["C", "2a", 0.1768, 0.2621, 0.4671], ["C", "2a", 0.2072, 0.3447, 0.777], ["C", "2a", 0.2247, 0.1594, 0.6523], ["C", "2a", 0.2488, 0.5554, 0.7237], ["C", "2a", 0.2856, 0.2167, 0.7593], ["C", "2a", 0.3068, 0.4344, 0.7035], ["C", "2a", 0.3205, 0.0409, 0.6366], ["C", "2a", 0.4304, 0.1488, 0.8509], ["C", "2a", 0.4707, 0.9761, 0.7276], ["C", "2a", 0.4788, 0.53, 0.1646], ["H", "2a", 0.0344, 0.8112, 0.0712], ["H", "2a", 0.0006, 0.2989, 0.4014], ["H", "2a", 0.1475, 0.0262, 0.0353], ["H", "2a", 0.1963, 0.7226, 0.4454], ["H", "2a", 0.2703, -0.0008, 0.5527], ["H", "2a", 0.3358, 0.6246, 0.6686], ["H", "2a", 0.3663, 0.4795, 0.0924], ["H", "2a", 0.4423, 0.4097, 0.6319], ["H", "2a", 0.4592, 0.3837, 0.286], ["H", "2a", 0.4762, 0.1916, 0.9346], ["O", "2a", 0.4649, 0.2637, 0.4549], ["N", "2a", 0.0475, 0.219, 0.5593], ["Cl", "2a", 0.0098, 0.7381, 0.8439]], "relaxed_in": "r²SCAN+rVV10", "starting_structure": "a measured one from the Crystallography Open Database"}, "ground_state": {"method": "r²SCAN+rVV10", "program": "our DFT code", "energy_above_hull_meV_per_atom": 238, "magnetic_order": "none"}, "notes_on_the_results": {"notes": ["What a shell has below the lowest energy that is counted, as in the 2s bands of N, O and F, is left out, so its count can be short. That limit may run through a band here, so the marks and centres of N 2p may depend on it."]}, "run_times": {"this_property": ["Our DFT code, r²SCAN+rVV10 single point with density of states (52 atoms, 54 k-points, 325-point k-mesh for the density of states): 3.1 min on 16 vCPUs (Intel Xeon)."]}}